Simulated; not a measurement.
{"formula": "PbAcO2F", "space_group": "P2_1/m", "property": "refractive index and optical absorption", "method": {"name": "r²SCAN by independent particles, moved to HSE06's gap, without excitons, local fields, phonons or spin–orbit coupling", "program": "dft", "known_error": "In our tests on 54 crystals with direct gaps over 1.2 eV, it missed the refractive index measured below the gap by 3% on average, while Abbe numbers were about a quarter too high, and absorption near the edge was often only half the measured."}, "notes": ["If p, d or f levels of Pb form a band edge, spin–orbit coupling mixes them, which can brighten a weak or forbidden transition, though not one that parity forbids, and can shrink the spread between polarisations.", "The onsets share the error of HSE06's gap. In our tests on 150 semiconductors to which it gave 1 to 4 eV, HSE06 missed the measured gap by 0.3 eV on average, and was up to about 1 eV too narrow in ionic ones.", "In our tests on five halides of Tl or Pb, HSE06's gap with the coupling was 0.4 to 1.0 eV narrower than the measured one.", "Coordinates of k are in the reciprocal axes of the conventional cell.", "The remaining notes are on the crystal's structure and ground state.", "The gap in r²SCAN is typically 20 to 30% too narrow, by our tests."], "caution": "Some of these results are doubtful; see the notes after them.", "structure": {"cell": {"a": 7.047, "b": 4.103, "c": 8.015, "beta": 111.72}, "sites": [["Pb", "2e", 0.2345, 0.25, 0.043], ["Ac", "2e", 0.7535, 0.25, 0.5531], ["O", "2e", 0.3846, 0.25, 0.3598], ["O", "2e", 0.8844, 0.25, 0.8843], ["F", "2e", 0.1393, 0.25, 0.5969]], "relaxed_in": "r²SCAN", "starting_structure": "a calculated one from the Alexandria database"}, "values": {"refractive_index_at_long_wavelengths": 1.93, "electronic_permittivity": 3.72, "refractive_index_at_589_nm": 1.99, "refractive_index_at_589_nm_by_polarisation": {"at 20° from c": 1.94, "along b": 2.01, "at 42° from a": 2.01}, "birefringence_at_long_wavelengths": 0.07, "birefringence_at_589_nm": 0.074, "abbe_number": 22, "onset_of_direct_absorption_at_1_per_μm_eV": 3.85, "onset_above_band_gap_eV": 0.23, "onset_of_direct_absorption_at_10_per_μm_eV": 4.61, "direct_absorption_at_589_nm_per_μm": 0, "efficiency_of_an_ideal_solar_cell_0.5_μm_thick_by_direct_absorption_percent": 0.2}, "ground_state": {"method": "r²SCAN", "program": "dft", "energy_above_hull_meV_per_atom": 72, "magnetic_order": "none"}, "notes_on_the_results": {"notes": ["Every transition is moved up by 0.64 eV, which makes the least direct gap 3.73 eV, as in HSE06. The band gap in HSE06 is 3.62 eV, and without phonons nothing is absorbed between the two.", "The transition across r²SCAN's least direct gap, at the zone-boundary point k = (0, 0, 0.5), is forbidden or nearly so: its Kane energy 2|p|²/m is under 0.01 eV. The first transition at that point whose mean Kane energy is 1 eV or more lies 0.25 eV higher.", "Some polarisation reaches 1 per μm at 3.79 eV, and at 4.53 eV all of them do, a spread of 0.75 eV. The first polarisation lies at 18° from a and the last at 32° from c, 82° apart.", "Up to 11 eV, the mean ε₂, smoothed by 0.1 eV, has peaks of 3.9 at 5.2 eV, 3.7 at 6.5 eV and 4.1 at 7.4 eV.", "Spin–orbit coupling, which is left out, narrows the least direct gap by 0.09 eV, and may move the onsets by as much."]}, "run_times": {"this_property": ["HSE06 single point with band energies (10 atoms, 50 k-points, bands at 3 k-points): 24 s on 16 vCPUs (Intel Xeon).", "r²SCAN single point with independent-particle optics, 2 runs (10 atoms, 96 k-points): 39 s (1 k-point for the optics, 44 empty bands) and 13 min (66 empty bands, k·p interpolation between the k-points) on 4 vCPUs (Intel Xeon).", "Together these used 62 vCPU-minutes."]}}